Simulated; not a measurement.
{"formula": "Li4Ga3Si3O12Br", "space_group": "P-43n", "property": "phonon spectrum", "method": {"name": "harmonic phonons by finite displacements in r²SCAN", "program": "The DFT code for the forces and phonopy 4.13 for the interpolation, with our own scripts for the force constants and sums", "known_error": "In our tests of r²SCAN on insulators without moments, the highest optical frequency at Γ, without any longitudinal shift, was typically 1.3% from the measured one (91 crystals) and the entropy at 298 K 1.2% (62), with nine in ten within about 6 and 4%, but one soft polar mode was 30% too low."}, "notes": ["The force constants are from frozen waves at 4 distinct wavevectors, on a superlattice that is at least 17 Å across.", "The LO–TO splitting is from Born charges and ε∞ found by perturbation theory with r²SCAN.", "The sums over the modes are given whether or not the crystal survives to each temperature, and leave out anharmonicity and thermal expansion.", "An instability between the calculated wavevectors could be missed, as could a weak one to a uniform strain.", "The Debye temperature is that of a Debye spectrum with the same mean frequency, and can lie far from the usual one, which rests on the sound waves.", "The dispersion's lines are in the reciprocal axes of the conventional cell, and run from Γ up to the wave that doubles the primitive cell. A point with * is interpolated, which is least sure for the lowest branches, and can make a real mode imaginary. At ζ = 0 the longitudinal modes have their shift for that direction. Only the lowest and the highest modes are listed, and … stands for the rest.", "The remaining notes are on the crystal's structure and ground state.", "The gap in r²SCAN is typically 20 to 30% too narrow, by our tests."], "values": {"has_imaginary_modes": false, "highest_frequency_cm-1": 1022, "optical_frequencies_at_gamma_cm-1": [70, 70, 70, 79, 79, 79, 103, 103, 103, 118, 118, 118, 133, 147, 147, 148, 148, 148, 150, 150, 150, 168, 168, 168, 173, 173, 173, 203, 203, 203, 234, 234, 234, 251, 251, 251, 257, 257, 257, 268, 268, 270, 279, 289, 289, 289, 292, 292, 292, 304, 304, 304, 321, 321, 328, 328, 328, 328, 328, 328, 352, 356, 356, 357, 357, 357, 377, 377, 377, 395, 402, 402, 409, 409, 409, 419, 419, 419, 432, 432, 432, 470, 470, 470, 511, 511, 512, 529, 529, 529, 541, 541, 544, 595, 595, 595, 601, 601, 623, 635, 635, 635, 652, 652, 652, 662, 662, 662, 664, 664, 664, 903, 906, 906, 906, 909, 909, 909, 910, 910, 910, 926, 926, 926, 940, 940, 940, 945, 945, 945, 997, 997, 1022, 1022, 1022], "frequencies_at_zone_boundary_cm-1": {"X": [60, 60, 62, 62, 73, 73, 83, 83, 83, 83, 96, 96, 102, 102, 125, 125, 126, 126, 142, 142, 156, 156, 165, 165, 165, 165, 177, 177, 179, 179, 205, 205, 219, 219, 237, 237, 248, 248, 251, 251, 266, 266, 266, 266, 271, 271, 284, 284, 293, 293, 294, 294, 301, 301, 310, 310, 325, 325, 332, 332, 335, 335, 337, 337, 355, 355, 362, 362, 374, 374, 375, 375, 405, 405, 411, 411, 413, 413, 419, 419, 425, 425, 428, 428, 471, 471, 494, 494, 514, 514, 530, 530, 536, 536, 542, 542, 598, 598, 601, 601, 609, 609, 631, 631, 649, 649, 650, 650, 662, 662, 667, 667, 673, 673, 903, 903, 904, 904, 909, 909, 914, 914, 914, 914, 924, 924, 941, 941, 943, 943, 944, 944, 995, 995, 1018, 1018, 1021, 1021], "M": [61, 63, 63, 64, 69, 71, 72, 72, 86, 88, 91, 93, 111, 111, 126, 127, 127, 133, 145, 145, 148, 148, 155, 158, 158, 174, 177, 177, 188, 188, 197, 215, 220, 223, 223, 234, 245, 252, 252, 253, 255, 269, 270, 276, 279, 283, 283, 289, 289, 289, 292, 297, 303, 303, 305, 319, 320, 321, 323, 323, 329, 329, 340, 351, 351, 356, 359, 367, 367, 370, 379, 389, 398, 398, 407, 411, 411, 412, 422, 423, 423, 423, 424, 424, 473, 488, 500, 500, 502, 514, 529, 534, 536, 536, 537, 540, 593, 595, 598, 598, 612, 612, 632, 642, 642, 645, 651, 651, 652, 661, 665, 665, 680, 680, 899, 900, 905, 905, 907, 911, 914, 914, 916, 916, 919, 924, 938, 938, 942, 942, 950, 950, 989, 1007, 1010, 1019, 1019, 1021], "R": [70, 70, 70, 70, 70, 70, 84, 84, 84, 84, 84, 84, 104, 104, 104, 104, 142, 142, 142, 142, 142, 142, 160, 160, 160, 160, 163, 163, 208, 208, 223, 223, 223, 223, 223, 223, 251, 251, 251, 251, 251, 251, 290, 290, 290, 290, 290, 290, 293, 293, 293, 293, 293, 293, 302, 302, 324, 324, 324, 324, 337, 337, 337, 337, 337, 337, 374, 374, 374, 374, 374, 374, 399, 399, 414, 414, 414, 414, 414, 414, 420, 420, 420, 420, 498, 498, 498, 498, 498, 498, 535, 535, 535, 535, 535, 535, 599, 599, 599, 599, 599, 599, 650, 650, 650, 650, 650, 650, 651, 651, 651, 651, 687, 687, 904, 904, 904, 904, 904, 904, 918, 918, 918, 918, 918, 918, 937, 937, 937, 937, 957, 957, 1010, 1010, 1010, 1010, 1010, 1010]}, "dispersion_cm-1": {"(ζ, 0, 0)": {"ζ = 0": [0, 0, 0, 70, 70, 70, 79, 79, 81, 103, 103, 103, 118, 118, 118, 133, 147, 147, 148, 148, 148, 150, 150, 150, 168, 168, 168, 173, 173, 173, 203, 203, 203, 234, 234, "…", 940, 940, 945, 945, 945, 997, 997, 1010, 1022, 1022, 1022], "ζ = 1/4*": [34, 34, 50, 70, 70, 70, 79, 79, 79, 96, 96, 101, 111, 120, 120, 130, 135, 135, 137, 145, 153, "…", 996, 996, 1013, 1021, 1022, 1022], "ζ = 1/2": [60, 60, 62, 62, 73, 73, 83, 83, 83, 83, 96, 96, 102, 102, 125, 125, 126, 126, 142, 142, 156, 156, 165, 165, 165, 165, 177, 177, 179, 179, "…", 943, 943, 944, 944, 995, 995, 1018, 1018, 1021, 1021]}, "(ζ, ζ, 0)": {"ζ = 0": [0, 0, 0, 70, 70, 70, 79, 79, 81, 103, 103, 103, 118, 118, 118, 133, 147, 147, 148, 148, 148, 150, 150, 150, 168, 168, 168, 173, 173, 173, 203, 203, 203, 234, 234, "…", 940, 940, 945, 945, 945, 997, 997, 1010, 1022, 1022, 1022], "ζ = 1/4*": [34, 47, 66, 70, 71, 72, 78, 80, 84, 90, 93, 94, 107, 116, 123, "…", 1002, 1010, 1020, 1021, 1022], "ζ = 1/2": [61, 63, 63, 64, 69, 71, 72, 72, 86, 88, 91, 93, 111, 111, 126, 127, 127, 133, 145, 145, "…", 989, 1007, 1010, 1019, 1019, 1021]}, "(ζ, ζ, ζ)": {"ζ = 0": [0, 0, 0, 70, 70, 70, 79, 79, 81, 103, 103, 103, 118, 118, 118, 133, 147, 147, 148, 148, 148, 150, 150, 150, 168, 168, 168, 173, 173, 173, 203, 203, 203, 234, 234, "…", 940, 940, 945, 945, 945, 997, 997, 1010, 1022, 1022, 1022], "ζ = 1/4*": [47, 47, 67, 67, 72, 73, 78, 78, 88, 88, 90, 99, 104, 116, 116, 123, 123, 141, 141, 144, 153, 156, 156, "…", 950, 1000, 1000, 1008, 1019, 1019, 1022], "ζ = 1/2": [70, 70, 70, 70, 70, 70, 84, 84, 84, 84, 84, 84, 104, 104, 104, 104, 142, 142, 142, 142, 142, 142, 160, 160, 160, 160, 163, 163, 208, 208, 223, 223, 223, 223, 223, 223, 251, 251, 251, 251, 251, 251, 290, 290, 290, 290, 290, 290, 293, 293, 293, 293, 293, 293, 302, 302, 324, 324, 324, 324, 337, 337, 337, 337, 337, 337, 374, 374, 374, 374, 374, 374, "…", 904, 904, 904, 904, 904, 904, 918, 918, 918, 918, 918, 918, 937, 937, 937, 937, 957, 957, 1010, 1010, 1010, 1010, 1010, 1010]}}, "density_of_states": {"bin_width_cm-1": 100, "percent_of_modes": [9, 13, 16, 15, 11, 8, 11, 0, 0, 14, 3]}, "mean_frequency_cm-1": 445, "mean_frequency_by_element_cm-1": {"Li": 354, "Ga": 256, "Si": 594, "O": 515, "Br": 76}, "debye_temperature_of_the_mean_frequency_K": 853, "widest_gap_cm-1": 212, "branch_groups": [{"branches": 36, "range_cm-1": [0, 238], "kinetic_energy_percent": {"O": 41, "Ga": 30, "Br": 16}}, {"branches": 48, "range_cm-1": [245, 434], "kinetic_energy_percent": {"Li": 45, "O": 39}}, {"branches": 6, "range_cm-1": [470, 514], "kinetic_energy_percent": {"O": 54, "Si": 28, "Li": 13}}, {"branches": 6, "range_cm-1": [529, 544], "kinetic_energy_percent": {"O": 84, "Ga": 11}}, {"branches": 6, "range_cm-1": [593, 623], "kinetic_energy_percent": {"O": 81}}, {"branches": 12, "range_cm-1": [631, 687], "kinetic_energy_percent": {"O": 72, "Si": 17}}, {"branches": 12, "range_cm-1": [899, 926], "kinetic_energy_percent": {"O": 79, "Si": 20}}, {"branches": 6, "range_cm-1": [937, 957], "kinetic_energy_percent": {"O": 62, "Si": 37}}, {"branches": 6, "range_cm-1": [989, 1022], "kinetic_energy_percent": {"O": 63, "Si": 36}}], "zero_point_energy_meV_per_atom": 82.7, "vibrational_free_energy_meV_per_atom": {"50 K": 83, "100 K": 81, "200 K": 73, "298 K": 59, "600 K": -18, "1000 K": -173}, "vibrational_entropy_J_per_K_mol_atoms": {"50 K": 1.3, "100 K": 4.3, "200 K": 11.0, "298 K": 17.1, "600 K": 31.0, "1000 K": 42.8}, "isochoric_heat_capacity_J_per_K_mol_atoms": {"50 K": 2.6, "100 K": 6.6, "200 K": 13.1, "298 K": 17.1, "600 K": 22.1, "1000 K": 23.8}, "isochoric_specific_heat_at_298_K_J_per_g_K": 0.662, "mean_on_site_force_constant_N_per_m": {"Li": 55, "Ga": 411, "Si": 753, "O": 329, "Br": 32}, "rms_displacement_along_one_axis_at_298_K_Å": {"Li": 0.121, "Ga": 0.081, "Si": 0.076, "O": 0.094, "Br": 0.136}, "rms_displacement_along_one_axis_at_0_K_Å": {"Li": 0.087, "Ga": 0.039, "Si": 0.042, "O": 0.057, "Br": 0.054}}, "structure": {"cell": {"a": 8.551}, "sites": [["Li", "8e", 0.1785, 0.1785, 0.1785], ["Ga", "6c", 0.25, 0.5, 0], ["Si", "6d", 0.25, 0, 0.5], ["O", "24i", 0.0967, 0.3725, 0.6464], ["Br", "2a", 0, 0, 0]], "relaxed_in": "r²SCAN", "starting_structure": "a calculated one from the Materials Project"}, "ground_state": {"method": "r²SCAN", "program": "dft", "energy_above_hull_meV_per_atom": 0, "magnetic_order": "none"}, "notes_on_the_results": {"notes": ["The optical frequencies at Γ are without the shift of the longitudinal modes, which takes none above the highest.", "The zone's boundary is listed only where a wave doubles the cell. The softest mode there has 50% of its kinetic energy on Br, 21% on O and 18% on Ga, and moves the atoms mostly across the wavevector. Br moves furthest."]}, "run_times": {"this_property": ["r²SCAN single point (46 atoms, 16 k-points): 27 s on 4 vCPUs (AMD EPYC).", "r²SCAN single point, 56 runs: from 14 s (46 atoms, 16 k-points) to 34 s (92 atoms, 8 k-points) on 16 vCPUs (AMD EPYC), summing to 22 min.", "r²SCAN DFPT permittivity and Born charges with their ground state (46 atoms, 3×3×3 k-mesh, further k-points of its own for the field's response): 35 s on 16 vCPUs (AMD EPYC).", "phonopy, phonon spectrum and thermal properties from given force constants (46 atoms): 8 s on 4 vCPUs (AMD EPYC).", "phonopy, phonon density of states from given force constants (46 atoms): 5 s on 4 vCPUs (AMD EPYC).", "phonopy, phonon dispersion from given force constants (46 atoms): 6 s on 4 vCPUs (AMD EPYC).", "Together these used 6.0 vCPU-hours."]}}